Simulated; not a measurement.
{"material": "amorphous Zr₃₆Hf₂₆Nb₂₃Al₁₅ oxide", "nominal_atomic_percent": {"Al": 4.93, "Hf": 8.55, "Nb": 7.57, "O": 67.11, "Zr": 11.84}, "how_its_cells_were_made": "The learned potential PET-MAD-S 1.6 cooled 6 melts of about 99 atoms (starting temperature 4200 to 4500 K) at 93 to 99 K/ps, with its pressure corrected to DFT's, to 45% of their starting temperature, and then to 300 K in a few ps. VASP, in r²SCAN+rVV10 without spin, then relaxed each glass's atoms and volume at 0 K. Springs kept the hot anions from pairing. So fast a quench leaves more disorder than a real glass has, and the composition may really crystallise or unmix.", "cell": "Number 1 of 6. One cell's values scatter about the glass's.", "atoms_in_the_cell": {"Al": 5, "Hf": 9, "Nb": 7, "O": 67, "Zr": 12}, "structure": {"method": "A learned potential's quench, last relaxed in r²SCAN+rVV10 by our DFT code.", "cubic_cell_side_angstrom": 10.643, "positions_angstrom": {"Al": [[9.74, 5.4, 1.8], [1.75, 4.01, 0.79], [2.23, 5.44, 3.3], [5.3, 5.68, 3.03], [7.61, 7.83, 2.61]], "Hf": [[3.37, 6.96, 5.97], [0.61, 5.09, 6.4], [5.49, 3.9, 5.94], [2.26, 9.33, 3.13], [10.32, 7.68, 4.45], [1.41, 6.9, 0.74], [8.04, 5.15, 4.33], [4.6, 1.24, 3.49], [4.77, 8.88, 1.25]], "Nb": [[5.94, 6.11, 10.64], [9.33, 2.07, 5.91], [4.51, 3.2, 0.92], [3.48, 10.14, 6.2], [8.47, 4.96, 8.1], [6.1, 2.13, 8.34], [9.93, 10.1, 2.23]], "O": [[6.95, 3.68, 8.69], [4.7, 0.15, 7.88], [1.78, 3.6, 7.3], [5.06, 10.47, 5.14], [4.77, 4.81, 9.89], [3.12, 10.31, 10.12], [5.76, 9.95, 10.55], [8.58, 8.89, 3.79], [4.12, 2.72, 4.9], [2.16, 9.12, 7.14], [9.73, 0.19, 0.16], [2.87, 3.06, 10.24], [6.06, 4.25, 4.03], [6.54, 2.26, 6.51], [0.37, 2.96, 0.65], [0.83, 5.08, 2.05], [5.79, 2.01, 1.84], [2.57, 1.05, 7.01], [9.58, 1.27, 7.74], [8.56, 0.33, 5.61], [1.6, 7.94, 9.66], [7.75, 8.95, 9.2], [1.22, 7.02, 5.71], [2.69, 0.53, 4.55], [10.03, 6.15, 0.24], [1.12, 10.59, 1.73], [9.23, 6.73, 2.9], [8.3, 9.22, 1.29], [3.18, 8.66, 4.79], [8.4, 3.05, 4.53], [1.69, 4.43, 4.75], [3.17, 4.71, 1.83], [7.52, 6.21, 9.29], [10.62, 8.47, 0.96], [5.13, 7.61, 9.83], [9.74, 5.81, 5.15], [6.66, 1.1, 3.81], [9.08, 0.98, 2.71], [3.83, 6.01, 4.12], [8.07, 2.07, 0.49], [4.34, 2.95, 7.77], [5.08, 1.95, 10.05], [0.34, 9.53, 3.8], [7.47, 6.96, 1.0], [7.31, 4.99, 6.36], [7.3, 0.64, 8.74], [6.76, 6.59, 3.66], [8.53, 4.33, 2.4], [4.39, 5.36, 6.84], [9.91, 8.62, 6.35], [1.12, 1.07, 9.36], [4.99, 6.85, 1.6], [6.19, 9.01, 2.76], [5.84, 4.6, 1.48], [9.65, 3.8, 6.78], [9.35, 3.92, 9.29], [3.41, 2.28, 2.1], [1.43, 7.2, 3.14], [0.3, 1.91, 5.11], [4.55, 8.28, 6.96], [2.14, 6.17, 7.61], [2.76, 8.35, 1.35], [3.96, 10.27, 2.45], [9.99, 6.19, 7.84], [10.22, 9.11, 8.91], [1.94, 5.34, 10.18], [7.02, 9.27, 6.72]], "Zr": [[7.67, 2.49, 2.53], [10.02, 2.09, 9.94], [8.94, 7.79, 10.42], [5.76, 9.12, 8.4], [8.84, 9.95, 7.51], [1.15, 9.89, 10.37], [2.21, 2.43, 5.55], [6.99, 9.97, 4.69], [0.75, 7.86, 7.74], [7.54, 0.15, 0.08], [3.13, 1.3, 9.05], [3.15, 4.64, 8.56]]}}, "density": {"method": "The volume that VASP's r²SCAN+rVV10 gave after the learned potential's quench.", "known_error": "It was 4% from the measured density (root mean square) in 45 oxide glasses and dense films.", "g_per_cm3": 6.28}, "thermal_conductivity": {"method": "Calculated by the harmonic theory of Allen and Feldman, in r²SCAN+rVV10 without spin, by our plane-wave PAW DFT code. That relaxed the cell's atoms again at its volume, to 0.003 eV/Å, and found its force constants by perturbation theory, at 500 eV and Γ. They were interpolated to 4×4×4 wavevectors, with the long-ranged forces of the Born charges. A mode's diffusivity sums its couplings to the others by the heat flux, and we gave that sum's delta function a Gaussian's standard deviation of 1.2 meV, which is four spacings of the lower half of the modes. The modes have Bose–Einstein statistics, and the structure is frozen at every temperature. Anharmonicity, the long free paths of sound waves, any electrons' heat and a film's interfaces are left out.", "known_error": "It usually reads low, and it failed its check on films. For about 55 bulk oxide glasses at room temperature, it gave a median 0.8 of the measured value, and 0.65 to 1.1 for eight in ten. About a quarter of those were measured as diffusivities, which we multiplied by our own heat capacities. For 19 oxide and nitride films the median was 0.8 too, but that range was 0.5 to 1.6, and it predicted the changes between one laboratory's films no better than assuming none. In–Zn and In–Ga–Zn oxides read 0.45 to 0.75, and no oxide of Hf or Zr could be checked. Other temperatures are nearly unchecked, and the cold values can be much lower still, as Si₃N₄'s was at 100 K.", "at_300_k_w_per_m_k": 0.944, "along_x_y_and_z_at_300_k_w_per_m_k": [0.994, 0.946, 0.891], "by_temperature_w_per_m_k": {"100 K": 0.426, "150 K": 0.616, "200 K": 0.761, "250 K": 0.867, "300 K": 0.944, "400 K": 1.04, "500 K": 1.09, "600 K": 1.13}}, "dielectric_response": {"method": "Perturbation theory in r²SCAN+rVV10 by our DFT code, on a shifted 2×2×2 mesh, with the ions' part from the harmonic modes at Γ. One soft mode can dominate that part in a cell.", "known_error": "These weren't themselves checked against measurements. In 356 oxide cells both constants were a median 2% above those of a method in VASP, whose static constant erred by about 25% against measured oxides. That one was 1.6 to 1.8 times too high for five of nine films with much La or Zr, and only 0.4 to 0.6 of the four highest measured constants, those of Nb₂O₅, SrTa₂O₆, LaLuO₃ and a bismuth borate.", "electronic_dielectric_constant": 4.58, "static_dielectric_constant": 20.1, "mean_born_charges_e": {"Al": 3.16, "Hf": 5.08, "Nb": 5.98, "O": -2.48, "Zr": 5.21}}, "run_times": ["r²SCAN+rVV10 relaxation, perturbation theory with a field and Allen–Feldman sums in our DFT code (100 atoms): 759 s on 16 vCPUs (AMD EPYC)."]}